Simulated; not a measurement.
{"formula": "ZnInGaTe3S", "space_group": "P1", "property": "electronic permittivity and Born charges", "method": {"name": "HSE06 perturbation theory, with the ions held, on the structure from r²SCAN+rVV10", "program": "dft", "known_error": "In our tests of HSE06 on 19 crystals without moments, the electronic permittivity was typically 2% from the measured one, and at worst 35% too low."}, "notes": ["The indices and the reflectance, at normal incidence, hold well below the gap and above the vibrations, and the polarisability is by Clausius and Mossotti's relation. A single permittivity is a mean over directions, and the single index and the reflectance follow from the mean electronic permittivity. The principal indices are listed lowest first, and the birefringence is their spread.", "Tensors have x along a and y in the plane of a and b, and a Born tensor is that of the atom at its site's listed position, with a row for each direction of the field. An element's sites are numbered in the structure's order.", "The structure's stability wasn't tested in HSE06.", "The values leave out spin–orbit coupling.", "The remaining notes are on the crystal's structure and ground state.", "The gap in r²SCAN+rVV10 is typically 20 to 30% too narrow, by our tests.", "With spin–orbit coupling a gap in r²SCAN+rVV10 is usually too narrow, so it needn't be nearer the real one than the gap without."], "caution": "Some of these results are doubtful; see the notes after them.", "structure": {"cell": {"a": 5.995, "b": 6.001, "c": 7.109, "alpha": 113.42, "beta": 114.85, "gamma": 91.76}, "sites": [["Zn", "1a", 0, 0, 0], ["In", "1a", 0.4643, 0.4659, 0.9935], ["Ga", "1a", 0.6971, 0.2379, 0.473], ["Te", "1a", 0.0894, 0.6189, 0.7099], ["Te", "1a", 0.581, 0.062, 0.7119], ["Te", "1a", 0.8795, 0.8778, 0.2706], ["S", "1a", 0.3517, 0.3422, 0.2478]], "relaxed_in": "r²SCAN+rVV10", "starting_structure": "a calculated one from the Open Quantum Materials Database"}, "values": {"electronic_permittivity": 7.58, "refractive_index": 2.75, "principal_refractive_indices": [2.715, 2.742, 2.802], "birefringence": 0.087, "reflectance_below_the_gap": 0.218, "electronic_polarisability_Å3_per_formula_unit": 33.9, "electronic_permittivity_tensor": [[7.52, -0.04, 0.14], [-0.04, 7.62, -0.19], [0.14, -0.19, 7.6]], "born_charges_e": [{"site": "Zn", "mean": 2.12, "tensor": [[2.25, 0.33, 0.04], [-0.36, 2.11, -0.01], [-0.11, -0.09, 2.0]]}, {"site": "In", "mean": 2.84, "tensor": [[2.79, -0.54, 0.04], [0.42, 2.96, -0.02], [0.09, 0.14, 2.76]]}, {"site": "Ga", "mean": 2.6, "tensor": [[2.44, 0.27, 0], [-0.23, 2.46, 0], [0.01, 0.03, 2.91]]}, {"site": "Te1", "mean": -1.65, "tensor": [[-1.78, 0.36, -0.44], [0.44, -1.54, -0.7], [-0.36, -0.55, -1.64]]}, {"site": "Te2", "mean": -1.69, "tensor": [[-1.75, 0.38, 0.51], [0.45, -1.65, 0.34], [0.31, 0.26, -1.69]]}, {"site": "Te3", "mean": -1.67, "tensor": [[-1.57, -0.39, 0.31], [-0.35, -1.76, -0.16], [0.55, -0.42, -1.68]]}, {"site": "S", "mean": -2.54, "tensor": [[-2.38, -0.42, -0.46], [-0.36, -2.57, 0.55], [-0.5, 0.63, -2.67]]}]}, "ground_state": {"method": "r²SCAN+rVV10", "program": "dft", "energy_above_hull_meV_per_atom": 39, "magnetic_order": "none"}, "notes_on_the_results": {"notes": ["Where the gap without exact exchange is narrow or closed, as it is here, HSE06's electronic permittivity can be far off."]}, "run_times": {"this_property": ["HSE06 single point (7 atoms, 3×3×3 k-mesh): 15 s on 16 vCPUs (AMD EPYC).", "HSE06 DFPT permittivity and Born charges with their ground state (7 atoms, 3×3×3 k-mesh, 6×6×6 k-mesh for the field's response in a reduced basis, 8×8×8 k-mesh for the sum of the electric susceptibility, 2×2×2 k-mesh for the exact exchange in that response): 18 min on 32 vCPUs (Intel Xeon).", "Together these used 9.9 vCPU-hours."]}}